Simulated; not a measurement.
{"formula": "In15Sn4Bi", "space_group": "P4/mmm", "property": "relaxed structure and formation energy", "method": {"name": "r²SCAN", "program": "dft", "known_error": "On alloys and other crystals with few anions or none in our tests, it missed measured formation enthalpies by 0.05 eV per atom and volumes by 1.5% on average. Its competing phases and elements may have used any of our builds. Put on one zero, their energies agreed within 0.13 meV per atom in nine of ten, but about one magnetic run in fifty ended in another state."}, "notes": ["The hull is built from a list of measured and predicted phases of these elements, in the same method. Most of those were relaxed by a learned potential and then loosely by DFT, which in a few left the potential's cell as it was.", "Without spin–orbit coupling, which lowers free atoms of Tl, Pb, Bi and Po, the cohesive energy is too high.", "The states at the Fermi level are averaged over about 0.1 eV.", "A label such as In1 counts that element's sites, in the structure's order.", "The formation energy is relative to tetragonal In, grey Sn and rhombohedral Bi.", "Our list of phases has no other structure of this formula, so none was compared.", "r²SCAN puts grey tin, the reference for Sn, about 0.1 eV per atom too far below white tin, the metal (against the real difference in Mehl et al., arXiv:2010.07168). So a metal's formation energy can be about 0.1 eV too high for each Sn atom, as our fit to measured intermetallics also finds, with a wide scatter. That changes its energy above the hull only where elemental Sn is a competing phase."], "values": {"formation_energy_eV_per_atom": 0.056, "energy_above_hull_meV_per_atom": 79, "cohesive_energy_eV_per_atom": 2.51, "band_gap_eV": 0.0, "states_at_fermi_level_per_eV_per_atom": 0.48, "unenhanced_sommerfeld_coefficient_mJ_per_K2_per_mol_of_atoms": 1.14, "density_g_per_cm3": 7.42, "volume_Å3_per_atom": 26.92, "magnetic_order": "none", "formation_energy_with_spin_orbit_eV_per_atom": 0.057, "band_gap_with_spin_orbit_eV": 0.0, "states_at_fermi_level_with_spin_orbit_per_eV_per_atom": 0.48, "dimensions_of_bonding": 3, "is_polar": false, "nearest_neighbours_Å": {"In–Sn": 3.27, "In–In": 3.28, "In–Bi": 3.36}, "neighbours": {"In1": "8 In at 3.36 Å and 4 Bi at 3.52 Å [cuboctahedron]", "In2 and In6": "4 Sn at 3.27 to 3.29 Å and 8 In at 3.28 to 3.52 Å [cuboctahedron]", "In3 and In4": "8 In at 3.28 to 3.30 Å and 4 Sn at 3.52 Å [cuboctahedron]", "In5": "8 In (2 at 3.28, 2 at 3.36 and 4 at 3.52 Å), 2 Sn at 3.31 Å and 2 Bi at 3.36 Å [cuboctahedron]", "Sn1 and Sn2": "12 In at 3.27 to 3.52 Å [cuboctahedron]", "Bi": "12 In (8 at 3.36 and 4 at 3.52 Å) [cuboctahedron]"}, "lowest_mixture_of_other_formulas": [{"formula": "In", "space_group": "Cmce", "share_of_atoms": 0.7, "formation_energy_eV_per_atom": -0.019, "lies_below_the_elements_reference": true, "structure_is_by_analogy": true}, {"formula": "Sn", "share_of_atoms": 0.2}, {"formula": "InBi", "space_group": "F-43m", "share_of_atoms": 0.1, "formation_energy_eV_per_atom": -0.087, "structure_is_from": "the Materials Project"}], "energy_above_that_mixture_meV_per_atom": 79}, "structure": {"cell": {"a": 4.977, "c": 21.74}, "sites": [["In", "1a", 0, 0, 0], ["In", "2e", 0, 0.5, 0.5], ["In", "2g", 0, 0, 0.2022], ["In", "2g", 0, 0, 0.4006], ["In", "4i", 0, 0.5, 0.1039], ["In", "4i", 0, 0.5, 0.3021], ["Sn", "2h", 0.5, 0.5, 0.2043], ["Sn", "2h", 0.5, 0.5, 0.4012], ["Bi", "1c", 0.5, 0.5, 0]], "relaxed_in": "r²SCAN", "before_relaxation": {"source": "a calculated one from the Alexandria database", "space_group": "P4/mmm", "cell": {"a": 5.04, "c": 21.744}, "sites": [["In", "1a", 0, 0, 0], ["In", "2e", 0, 0.5, 0.5], ["In", "2g", 0, 0, 0.2019], ["In", "2g", 0, 0, 0.4005], ["In", "4i", 0, 0.5, 0.1036], ["In", "4i", 0, 0.5, 0.3019], ["Sn", "2h", 0.5, 0.5, 0.203], ["Sn", "2h", 0.5, 0.5, 0.4009], ["Bi", "1c", 0.5, 0.5, 0]]}}, "notes_on_the_results": {"notes": ["DFT reaches this structure both by itself and after a learned potential has taken the relaxation's first steps. No distortion of lower symmetry was looked for, except any that an order of spins or orbitals brings, so the crystal may be unstable against one.", "The values with spin–orbit coupling rest on a further run, with no atom moved. All the others leave it out. The coupling's change in the states at the Fermi level is only rough, above all near a band's edge, since its tetrahedra aren't corrected for the bands' curvature.", "The InBi in the mixture lies 63 meV per atom below a measured form, which is in space group P4/nmm (COD 9008957).", "No moments survive from a start with parallel spins."]}, "run_times": {"relaxation_and_ground_state": ["The learned potential PET-MAD, first guess at the structure, which DFT may not use (20 atoms): 14 s on 4 vCPUs (AMD EPYC).", "r²SCAN single point, 3 runs (20 atoms): from 30 s (25 k-points, spin-polarised) to 47 s (32 k-points, spin-polarised) on 4 vCPUs (Intel Xeon), summing to 1.8 min.", "r²SCAN single point (20 atoms, 64 k-points, spin-polarised, light settings): 9 s on 16 vCPUs (AMD EPYC).", "r²SCAN relaxation, 4 runs (20 atoms): from 8 s (32 k-points, 5 steps) to 62 s (392 k-points, 8 steps) on 16 vCPUs, summing to 99 s.", "r²SCAN single point with band energies (20 atoms, 98 k-points, bands at 90 k-points): 45 s on 16 vCPUs (Intel Xeon).", "r²SCAN single point with density of states (20 atoms, 36 k-points, 288-point k-mesh for the density of states): 19 s on 16 vCPUs (Intel Xeon).", "r²SCAN+SOC single point with density of states (20 atoms, 36 k-points, 288-point k-mesh for the density of states): 50 s on 16 vCPUs (Intel Xeon).", "Together these used 67 vCPU-minutes."]}}